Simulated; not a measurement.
{"formula": "Zr2Ti2Zn", "space_group": "C2/c", "property": "relaxed structure and formation energy", "method": {"name": "r²SCAN", "program": "dft", "known_error": "On alloys and other crystals with few anions or none in our tests, it missed measured formation enthalpies by 0.05 eV per atom and volumes by 1.5% on average. Its competing phases and elements may have used any of our builds. Put on one zero, their energies agreed within 0.13 meV per atom in nine of ten, but about one magnetic run in fifty ended in another state."}, "notes": ["The hull is built from a list of measured and predicted phases of these elements, in the same method. Most of those were relaxed by a learned potential and then loosely by DFT, which in a few left the potential's cell as it was.", "In our tests the cohesive energies of 22 transition metals missed by 0.4 eV per atom on average, and a compound carries its elements' errors in proportion.", "The states at the Fermi level are averaged over about 0.1 eV.", "The formation energy is relative to ω-Zr (lower in r²SCAN than its usual form), ω-Ti (lower in r²SCAN than its usual form) and hcp Zn.", "Our list of phases has no other structure of this formula, so none was compared.", "r²SCAN can give a metal moments that are too large, or that the real one lacks, and can choose the wrong order."], "structure": {"cell": {"a": 10.082, "b": 5.391, "c": 7.455, "beta": 111.06}, "sites": [["Zr", "8f", 0.2186, 0.1066, 0.166], ["Ti", "8f", 0.0746, 0.3211, 0.4398], ["Zn", "4e", 0, 0.8265, 0.25]], "relaxed_in": "r²SCAN", "before_relaxation": {"source": "a calculated one from the Alexandria database", "space_group": "C2/c", "cell": {"a": 10.156, "b": 5.384, "c": 7.481, "beta": 112.09}, "sites": [["Zr", "8f", 0.2124, 0.1159, 0.1639], ["Ti", "8f", 0.0838, 0.3208, 0.4396], ["Zn", "4e", 0, 0.8219, 0.25]]}}, "values": {"formation_energy_eV_per_atom": -0.075, "energy_above_hull_meV_per_atom": 54, "cohesive_energy_eV_per_atom": 4.52, "band_gap_eV": 0.0, "states_at_fermi_level_per_eV_per_atom": 0.93, "unenhanced_sommerfeld_coefficient_mJ_per_K2_per_mol_of_atoms": 2.19, "density_g_per_cm3": 6.04, "volume_Å3_per_atom": 18.91, "magnetic_order": "antiferromagnetic", "kind_of_order_is_decided_in_this_method": true, "net_moment_μB_per_formula_unit": 0.0, "dimensions_of_bonding": 3, "is_polar": false, "nearest_neighbours_Å": {"Ti–Ti": 2.69, "Ti–Zn": 2.79, "Zr–Ti": 2.92}, "neighbours": {"Zr": "6 Ti (5 at 2.92 to 3.12 and 1 at 3.57 Å), 3 Zn (1 at 2.92, 1 at 2.93 and 1 at 3.11 Å) and 3 Zr (2 at 2.94 and 1 at 3.17 Å)", "Ti": "3 Ti (1 at 2.69, 1 at 2.79 and 1 at 3.41 Å), 3 Zn (1 at 2.79, 1 at 2.99 and 1 at 3.04 Å) and 6 Zr (5 at 2.92 to 3.12 and 1 at 3.57 Å)", "Zn": "6 Ti (2 at 2.79, 2 at 2.99 and 2 at 3.04 Å) and 6 Zr (2 at 2.92, 2 at 2.93 and 2 at 3.11 Å) [distorted anticuboctahedron]"}, "lowest_mixture_of_other_formulas": [{"formula": "ZrZn", "space_group": "Pm-3m", "share_of_atoms": 0.4, "formation_energy_eV_per_atom": -0.322, "structure_is_from": "the Materials Project"}, {"formula": "Ti", "share_of_atoms": 0.4}, {"formula": "Zr", "share_of_atoms": 0.2}], "energy_above_that_mixture_meV_per_atom": 54}, "notes_on_the_results": {"notes": ["DFT reaches this structure both by itself and after a learned potential has taken the relaxation's first steps. No distortion of lower symmetry was looked for, except any that an order of spins or orbitals brings, so the crystal may be unstable against one."]}, "run_times": {"relaxation_and_ground_state": ["The learned potential PET-MAD, first guess at the structure, which DFT may not use (10 atoms): 13 s on 4 vCPUs (Intel Xeon).", "r²SCAN single point, 6 runs (10 atoms): from 12 s (192 k-points, light settings) to 20 s (48 k-points, spin-polarised) on 4 vCPUs (AMD EPYC), summing to 96 s.", "r²SCAN single point, 39 runs: from 9 s (10 atoms, 192 k-points, spin-polarised, light settings) to 53 s (20 atoms, 120 k-points, spin-polarised, light settings) on 16 vCPUs (AMD EPYC), summing to 13 min.", "r²SCAN relaxation, 7 runs: from 16 s (10 atoms, 192 k-points, 6 steps) to 57 s (20 atoms, 100 k-points, spin-polarised, 11 steps) on 16 vCPUs (AMD EPYC), summing to 3.4 min.", "r²SCAN single point, 2 runs (spin-polarised, light settings): 82 s (10 atoms, 192 k-points) and 89 s (20 atoms, 120 k-points) on 16 vCPUs (AMD EPYC).", "r²SCAN single point with band energies (20 atoms, 240 k-points, bands at 198 k-points, spin-polarised): 68 s on 16 vCPUs (AMD EPYC).", "Together these used 5.6 vCPU-hours."]}}